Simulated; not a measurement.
{"film": "amorphous Ga–Zn oxide (Ga:Zn = 1:2)", "defect": "a doubly ionised oxygen vacancy", "series": "Oxygen vacancies in whole cells of amorphous In–Ga–Zn oxides, from film to film", "method": "Plane-wave PAW DFT in our DFT code, at the one k-point (¼, ¼, ¼) and at the film's own fixed lattice. r²SCAN found the structures, with the middle of a smooth cutoff at 330 eV in the searches and then at 540 eV. HSE06, DD-PBE0 and HISS are single points at those structures, at 510 eV. DD-PBE0 has 1/ε∞ = 0.302 of exact exchange, by the film's calculated ε∞, and HISS is a double range-separated hybrid. An even number of electrons was relaxed without spin, and then tested for a lower magnetic state in r²SCAN, but not in the hybrids. \"HSE06, relaxed\" has each structure converged again in HSE06. The search alone was at the k-point (½, ½, ½). A site is named by the metals about its O in the perfect film. A vacancy's site is the O's place that is left over when all O are matched to those by the least movement. The vacancy was relaxed at every O, and again with each near O halfway into it. Further starts came from a learned potential, which relaxed nine hard shakes at every O, and annealed the 16 lowest sites for 16 ps at up to 900 K. The neutral vacancy was relaxed at every O and about the lowest ionised forms, with metals drawn together, but had no anneal of its own, which may raise the level. A neutral form counts only if it keeps its electrons, though one that gives them to the conduction band may lie lower. A minimum or a hop wasn't kept if its atoms that move over 0.5 Å (16 or more, for a neutral form) form a chain across the cell, and so join their own images. A glass can relax for good when it's disturbed. So at low or limiting minima the defect was undone and the film relaxed, and any gain of over 0.05 eV was added back there, and at each minimum that is nearer to that film than to the first. That test can miss a gain, so a low site may still owe some of its depth to one. It can also find a gain that a form hadn't taken, which puts that form too high. A vacancy's O was put back in its own place and in other holes, 24 of them for the lowest sites. A minimum's chain across the cell was counted from the first film. But once the search had ended, up to two refused minima of charge +2 were tested further, if they lay over 0.05 eV under the lowest and had no chain as counted from a film that had relaxed for good. Each was kept if it stayed that low after more tests for a gain, and also after allowing for its change against plain vacancies in a cell four times as large. A gain that those tests found was also added back at any kept minimum that is nearer to its film than to every earlier one. The table's energies are r²SCAN single points at 540 eV on the search's structures. An O's lowest minimum may also be one that the search for hops came upon, and the low sites were searched hardest. The cell's lowest were relaxed again at 540 eV. A linear fit of ours, of the hybrids' energies to interatomic distances, then picked any further minima of charge +2 that a hybrid might put under the lowest, and up to three of those were converged too. One was passed over if it lay in another relaxed film, or if its own or a neighbour's undoing showed a gain in r²SCAN, or by that fit one of over half its depth in a hybrid. No value is the fit's. A formation energy has the Fermi level at the same method's conduction edge, with the atoms at rest, counts O from ½O₂ and H from ½H₂, and has Kumagai and Oba's correction for a charge's images, as the mean over the cell's converged structures at that charge. The level is the Fermi level at which the lowest forms that were found at the two charges tie, wherever they lie in the cell. It's counted from that edge, so one in the gap is negative. Lengths, charges and harmonic wavenumbers are r²SCAN's. In, Ga and Zn count as bonded to O within 2.65, 2.35 and 2.5 Å, and to H within 2.45, 2.2 and 2.25. A bond to O is broken or made if it passes that by 0.15 Å on both sides.", "film's_making": "The film is modelled by 7 cubic, periodic and stoichiometric cells of 156 atoms, with no surface and no hydrogen of their own. A learned potential cooled each from a melt, at 30 K/ps from 1,900 to 700 K, at no pressure. Most compositions were cooled more slowly, but those like this one then tend to crystallise. 1 more of this film's cells was dropped for beginning to crystallise. r²SCAN relaxed the cells to zero pressure, though a cube keeps a shear stress of about 1 GPa, and aged them: it put a vacancy (neutral, and +2) or a proton at each O, or a hydride beside each metal atom, relaxed, undid that and relaxed again, and kept any form that was over 0.04 eV lower with no O–O or metal–metal bond. A wider search can still find lower ones. A sputtered or ALD film isn't made so, and its structure may differ.", "known_errors": "In six cells of different compositions, r²SCAN's search for the ionised vacancy went on with more starts at every O, about 65% more hops and a longer anneal at 1,000 K, which lowered the lowest site in two, by 0.05 and 0.15 eV (2 and 10% of the long-range barrier). None of those cells was of lowered density. A minimum that is nearer to several relaxed films than to the first takes the greatest of their gains, which may be too much. At the search's own sites every method takes r²SCAN's gain, which the lowest has in about a third of the cells. Some of a site's depth in a hybrid may be a gain of the film's that r²SCAN lacks. The remaining tests were of defects at single sites in such films. Forms in five compositions were relaxed again in cells eight times as large, in r²SCAN at the lower cutoff and with no new search. Some bare vacancies then gave their electrons to the band, and fell by 0.4 to 1.5 eV (30% of r²SCAN's gap or more), so the small cell can hold forms that a film wouldn't. They were all three neutral ones whose filled level lay within 0.3 eV of the conduction edge, three of 13 from there to 0.7, and seven of nine at +1 within 0.6, but none of 13 deeper forms. With electrons kept at the defect, 39 levels moved by 0.05 eV (root mean square; 4% of that gap), and 81 formation energies by 0.06, but 20 others, in which more than five atoms move over 0.5 Å, by 0.18 (15%). At the same structures, 16 r²SCAN levels differed in VASP by 0.04 eV, and 40 formation energies by 0.07 (root mean squares; 3 and 5% of the gap). From each method's conduction edge, 29 levels lay on average 0.57 eV higher in r²SCAN than in the RPA with G₀W₀'s edge, and 0.40 higher in HSE06 (19 and 14% of G₀W₀'s gap). DD-PBE0's and HISS's differed from the RPA's by 2 and 5% of it (root mean squares), though their gaps are 17% wider.", "lab_check": "We found no measured thermodynamic level or formation energy of this defect in an amorphous film, so those and their trends with composition are unchecked. In crystalline ZnO, each method makes the vacancy deep, with no stable +1 charge, as is observed. Its filled level's depth there was 32% (1.0 eV) less than its absorption peak's energy in HSE06, which misses our bar of 0.8 eV, and 9 to 11% less in DD-PBE0 and HISS. With no bar set, 53 neutral vacancies' filled levels in amorphous InGaZnO₄ were compared with the mean optical depths of states in two sorts of transistor, which were put down to vacancies only by comparison with DFT. On average HSE06's were 17 and 31% too shallow, DD-PBE0's 36 and 13% too deep, and HISS's within 15%. HSE06's gap of amorphous InGaZnO₄ is 21% under measured ones, and DD-PBE0's and HISS's are 8 to 9% over.", "cell": {"name": "cell 6", "atoms": "Ga24 Zn48 O84", "side_Å": 12.54, "film's_density_g/cm³": 5.14, "defects_per_cm³": "5e+20"}, "table_in_r²SCAN": {"columns": "the O that was taken out and its metals; after a plain relaxation, the O whose place is vacant, the furthest move of an atom in Å and the energy; and the energy of the lowest minimum that was found with the first O's place vacant. Energies are in eV, over the table's lowest.", "rows": ["72 Ga2Zn2 72 0.8 1.97 1.70", "73 GaZn2 73 0.7 1.66 1.66", "74 GaZn2 74 1.3 1.84 0.58", "75 Ga2Zn 75 1.1 2.31 1.86", "76 GaZn2 76 1.5 0.95 0.80", "77 Zn4 77 1.0 1.95 1.58", "78 Zn4 78 0.8 1.14 0.68", "79 GaZn3 79 1.4 1.88 1.85", "80 Ga2Zn2 80 0.6 2.47 2.47", "81 Zn4 81 0.6 0.93 0.20", "82 Ga2Zn 152 1.8 0.91 none", "83 GaZn3 83 1.4 2.96 2.96", "84 GaZn3 84 1.7 1.68 1.68", "85 GaZn3 152 2.4 0.85 1.45", "86 Ga2Zn2 86 1.2 0.91 0.51", "87 GaZn2 87 0.8 2.39 2.18", "88 Ga2Zn 88 0.8 2.95 2.61", "89 GaZn3 89 0.9 1.49 1.42", "90 Ga2Zn 90 1.0 1.19 0.82", "91 GaZn2 91 1.8 0.67 0.67", "92 Ga3 147 1.5 1.00 none", "93 GaZn3 93 2.0 0.39 0.39", "94 Ga2Zn 94 1.1 2.52 2.16", "95 Ga2Zn 95 1.1 0.89 0.66", "96 GaZn2 96 1.2 1.90 1.90", "97 Ga3Zn 97 0.6 1.53 1.30", "98 GaZn3 98 0.7 2.48 2.48", "99 Ga3Zn 99 0.5 3.33 3.33", "100 GaZn2 100 1.2 0.18 0.18", "101 GaZn3 101 0.6 1.05 0.96", "102 GaZn3 102 0.5 2.06 2.06", "103 GaZn2 103 1.0 2.56 2.56", "104 Zn4 104 0.7 1.12 0.46", "105 Zn4 105 0.8 1.44 0.64", "106 GaZn2 106 0.6 2.50 2.06", "107 Ga2Zn 107 0.8 1.94 1.94", "108 Ga2Zn 108 1.2 1.42 1.42", "109 GaZn2 109 0.9 1.43 1.43", "110 GaZn3 110 0.9 2.42 2.42", "111 GaZn2 111 0.7 2.39 1.74", "112 GaZn3 112 0.8 2.31 2.31", "113 GaZn2 113 0.7 2.44 2.30", "114 GaZn3 114 0.6 1.77 1.76", "115 GaZn2 115 1.0 0.90 0.90", "116 Zn4 116 1.3 0.82 0.70", "117 Ga2Zn 117 0.9 0.16 0.00", "118 GaZn3 118 0.9 1.05 1.05", "119 GaZn3 119 1.0 1.90 1.66", "120 GaZn2 120 1.1 1.10 0.63", "121 GaZn2 121 1.1 1.62 1.62", "122 Zn3 122 0.9 1.56 0.96", "123 Ga2Zn2 123 0.7 2.67 2.36", "124 GaZn3 124 1.1 2.60 2.45", "125 GaZn3 125 1.1 1.54 1.47", "126 GaZn3 126 0.6 0.68 0.62", "127 Ga2Zn 127 0.8 3.38 3.38", "128 GaZn3 128 0.5 1.50 1.25", "129 GaZn2 129 1.6 1.46 1.46", "130 GaZn2 130 0.9 1.55 1.55", "131 Ga2Zn 117 1.6 1.57 0.50", "132 Zn4 132 0.8 1.72 1.66", "133 Zn4 133 1.4 1.50 1.47", "134 GaZn2 134 0.7 2.28 2.28", "135 GaZn3 135 0.7 1.57 1.57", "136 GaZn3 136 0.6 0.81 0.42", "137 Zn4 137 0.5 0.99 0.56", "138 GaZn2 138 1.1 0.67 0.48", "139 GaZn3 139 0.8 1.68 1.68", "140 GaZn3 140 1.4 2.46 1.81", "141 Ga2Zn 141 0.9 2.14 2.14", "142 Ga2Zn2 142 1.2 0.74 0.27", "143 Ga2Zn2 143 1.1 0.90 0.83", "144 Zn4 144 1.0 0.64 0.64", "145 Ga2Zn 145 1.0 2.58 2.58", "146 Ga2Zn 146 1.2 2.69 2.11", "147 GaZn2 147 0.8 2.12 1.00", "148 GaZn2 148 0.8 1.58 1.57", "149 GaZn3 149 1.4 1.70 1.70", "150 GaZn2 150 1.0 1.13 0.68", "151 GaZn2 151 0.8 1.91 1.91", "152 Ga2Zn2 152 0.7 0.85 0.62", "153 GaZn2 153 1.0 1.02 1.02", "154 GaZn2 154 1.0 2.38 2.38", "155 GaZn2 155 0.8 2.47 1.83"], "after_a_plain_relaxation": {"mean_eV": 1.65, "standard_deviation_eV": 0.73, "mean_by_metals_eV": {"Zn4": "1.23 at 10 sites", "Ga2Zn2": "1.50 at 7 sites", "GaZn2": "1.66 at 26 sites", "GaZn3": "1.69 at 23 sites", "Ga2Zn": "1.90 at 14 sites"}}}, "cell's_gap_eV": {"r²SCAN": 1.54, "HSE06": 2.76, "DD-PBE0": 3.98, "HISS": 3.66, "HSE06, relaxed": 2.77}, "lowest_at_charge_+2": [{"site": "O 117 (Ga2Zn)", "its_metals_in_the_perfect_film_(and_how_many_O_each_has)": "Ga at 1.85 Å (4 O), Zn at 1.92 Å (4 O), Ga at 1.93 Å (5 O)", "film's_change": {"furthest_move": "Ga by 1.09 Å", "move_over_0.5_Å": "1 Ga and 2 O", "bonds_broken": "1 Zn–O", "bonds_made": "2 Ga–O and 1 Zn–O"}, "atoms_within_3.5_Å_xyz": "Ga 0.99 -1.13 1.62; O -0.61 -0.40 2.09; Zn 0.09 2.28 -0.02; O 0.84 -2.25 0.18; Ga 1.43 -1.92 -1.57; O 2.49 -0.02 1.50; O -1.65 2.39 -0.73; O 1.69 -0.36 -2.49; O -0.61 -1.90 -2.31; Ga -2.31 -1.10 1.72; Zn -2.24 -1.59 -1.41; O -0.71 2.39 1.84; O 1.82 2.44 -0.61; O -2.08 -2.39 0.39; Zn -2.60 2.07 0.93; Zn -0.39 1.15 3.26", "formation_energy_eV": {"r²SCAN": 3.16, "HSE06": 3.57, "DD-PBE0": 4.68, "HISS": 4.68, "HSE06, relaxed": 3.59}}, {"site": "O 117 (Ga2Zn)", "its_metals_in_the_perfect_film_(and_how_many_O_each_has)": "Ga at 1.85 Å (4 O), Zn at 1.92 Å (4 O), Ga at 1.93 Å (5 O)", "film's_change": {"furthest_move": "Ga by 0.89 Å", "move_over_0.5_Å": "1 Ga and 2 O", "bonds_made": "1 Ga–O and 1 Zn–O"}, "atoms_within_3.5_Å_xyz": "Ga 1.00 -1.10 1.57; O -0.61 -0.42 2.09; Zn 0.10 2.27 -0.02; O 0.89 -2.21 0.11; Ga 1.05 -1.83 -1.68; O -0.66 -1.44 -2.34; O 2.47 0.04 1.51; O -1.65 2.39 -0.72; Zn -2.27 -1.51 -1.37; Ga -2.28 -1.14 1.69; O -0.71 2.37 1.84; O 1.81 2.46 -0.63; O 2.00 -0.46 -2.35; O -2.01 -2.44 0.35; Zn -2.61 2.05 0.94; O -3.31 0.24 1.07; Zn -0.43 1.12 3.27", "formation_energy_eV": {"r²SCAN": 3.32, "HSE06": 3.71, "DD-PBE0": 4.78, "HISS": 4.73, "HSE06, relaxed": 3.73}}], "lowest_at_charge_0,_from_204_starts": [{"site": "O 142 (Ga2Zn2)", "trapped_electrons": {"of_the_highest_filled_level": "Zn with 3 O has 23% (and gains 0.54 e), Zn with 3 O has 23% (and gains 0.50 e)", "closest_of_those_metals": "Zn–Zn at 2.35 Å, against 2.87 in the perfect film"}, "film's_change": {"furthest_move": "O by 1.23 Å", "move_over_0.5_Å": "9 O, 2 Ga and 5 Zn", "bonds_broken": "1 Ga–O and 6 Zn–O", "bonds_made": "2 Ga–O and 6 Zn–O"}, "atoms_within_3.5_Å_xyz": "Zn -0.25 0.55 -1.08; Zn -0.80 -1.69 -0.58; O -1.52 1.48 0.44; Ga -1.82 0.09 1.62; O -0.32 -0.67 2.40; O 1.41 1.60 -1.60; O -2.57 -1.29 0.63; Ga 2.23 1.95 0.03; O 2.93 0.46 0.76; O -1.64 1.36 -2.24; Ga 0.36 -2.34 2.14; O 1.15 3.00 1.03; O -0.55 -3.24 0.78; Zn -0.78 3.22 0.76; Zn 2.19 0.08 -2.70", "formation_energy_eV": {"r²SCAN": 2.96, "HSE06": 2.79, "DD-PBE0": 2.86, "HISS": 3.13, "HSE06, relaxed": 2.78}, "notes": ["Here or in a minimum beside it the film itself has relaxed for good, for which 0.15 eV, from the search, was added to every method's energy."]}, {"site": "O 104 (Zn4)", "trapped_electrons": {"of_the_highest_filled_level": "Zn with 3 O has 15% (and gains 0.46 e), Zn with 3 O has 13% (and gains 0.38 e), Zn with 3 O has 13% (and gains 0.33 e)", "closest_of_those_metals": "Zn–Zn at 2.36 Å, against 2.67 in the perfect film"}, "film's_change": {"furthest_move": "Zn by 0.45 Å"}, "atoms_within_3.5_Å_xyz": "Zn 1.55 -0.44 0.25; Zn 0.24 1.71 -0.19; Zn 0.12 -0.60 -1.63; O -1.68 1.61 0.02; Zn -1.82 0.53 1.55; O 2.02 -1.48 -1.41; O 1.61 -1.23 2.13; O -0.51 0.50 2.88; O -0.79 -2.18 -2.33; O 0.43 0.50 -3.25; O 1.78 2.79 -0.53; O 3.39 0.20 0.71; Zn -3.10 0.98 -1.25", "formation_energy_eV": {"r²SCAN": 3.36, "HSE06": 3.2, "DD-PBE0": 3.31, "HISS": 3.61, "HSE06, relaxed": 3.2}}], "level_(+2/0)_from_the_conduction_edge_eV": {"r²SCAN": -0.1, "HSE06": -0.39, "DD-PBE0": -0.91, "HISS": -0.77, "HSE06, relaxed": -0.41}, "methods_agree_on_its_sign": true, "notes": ["The defect was undone at 60 minima of charge +2, and gains of up to 0.15 eV were added back at 3 of all 486.", "In the search's r²SCAN a refused minimum lay 0.10 eV (9% of the long-range barrier) under the lowest site, in a film that had relaxed for good, with the gain that was then known added back. It wasn't kept, as after further tests for a gain it lay 0.10 eV under, and then rose by 0.18 in a cell four times as large.", "At 540 eV, 1 of the search's low minima became the same structure as another, which is counted once."], "run_times": ["rough r²SCAN relaxations of a search, in our DFT code, 108 runs (155 to 156 atoms): 120 to 3,064 s each on 4 vCPUs (AMD EPYC, Intel Xeon).", "relaxations with a learned potential, and not DFT, 2 runs (155 atoms): 76 s each on one shared H100.", "anneals by molecular dynamics, and relaxations with a learned potential, and not DFT, 2 runs (155 atoms): 118 to 391 s each on one shared H100.", "r²SCAN single points at the search's sites, with the search for lower states, in our DFT code, 6 runs (155 atoms): 42 to 93 s each on one H100.", "r²SCAN relaxation and single point, in our DFT code, 11 runs (155 to 156 atoms): 142 to 461 s each on 8 vCPUs (AMD EPYC, Intel Xeon).", "single points in HSE06, DD-PBE0, HISS, with the search for lower states, in our DFT code, 3 runs (155 to 156 atoms): 41 to 48 s each on one H100.", "HSE06 relaxation and single point, in our DFT code, 3 runs (155 to 156 atoms): 22 to 32 s each on one H100.", "single points in r²SCAN, HSE06, DD-PBE0, HISS, with the search for lower states, in our DFT code (156 atoms): 105 s on one H100.", "single points in HSE06, with the search for lower states, in our DFT code (156 atoms): 33 s on one H100.", "single points in HSE06, DD-PBE0, HISS, with the search for lower states, in our DFT code, 13 runs (155 atoms): 522 to 1,653 s each on 16 vCPUs (AMD EPYC, Intel Xeon).", "HSE06 relaxation and single point, in our DFT code, 8 runs (155 atoms): 291 to 1,049 s each on 16 vCPUs (AMD EPYC, Intel Xeon).", "the whole cell's rough r²SCAN force constants, by finite differences, in our DFT code, 13 runs (155 atoms): 97 to 144 s each on one H100.", "r²SCAN saddle search and single point, in our DFT code, 5 runs (155 atoms): 206 to 634 s each on 8 vCPUs (AMD EPYC, Intel Xeon).", "HSE06 saddle search and single point, in our DFT code, 3 runs (155 atoms): 429 to 853 s each on 16 vCPUs (AMD EPYC, Intel Xeon).", "HSE06 saddle search and single point, in our DFT code, 2 runs (155 atoms): 25 to 47 s each on one H100.", "the molecule O₂ in each method, in our DFT code (2 atoms): 43 s on one H200."]}